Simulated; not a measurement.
{"material": "PtIn₂ with Ag on 1 of 7 Pt sites and Bi on 7 of 14 In sites", "family": "alloyed compounds of solder joints and wire bonds", "design": {"compound": "PtIn2", "pad_additive": "Ag", "pad_percent": 10, "solder_additive": "Bi", "solder_percent": 50}, "formula": "Pt6AgIn7Bi7", "started_from": "a measured structure of the plain compound (source paper unknown; Crystallography Open Database 9009697)", "space_group_of_that_start": "Fm-3m", "method": "r²SCAN, at 0 K, with the cell and atoms relaxed and without spin–orbit coupling", "check_against_measurements": {"summary": "For plain compounds the change of volume passed its check against diffraction, where differences between two missed by 1.6 percentage points (root mean square, 106 crystals), or 2.1 for those of Fe and Co (19). So did an additive's effect on it in alloys without Fe or Co, missing by 0.8 in 10 series. The heat was compared with calorimetry on 52 crystals, and on 11 additions, whose effects it missed by 3.7 kJ for each mole of atoms, against a bar of 2.5, and the energy above rivals is unchecked.", "properties": {"change of volume": {"bar": "missed, with an error in an additive's effect of 1.01 percentage points in alloys with Fe or Co, the only ones that missed, against a bar of 1 and 1.7 for predicting no change", "least_change_taken_as_resolved": "2.2 percentage points"}, "heat of reaction": {"bar": "missed, with an error in a change of 11 kJ for each mole of atoms, against a bar of 8 and 27 for predicting no change", "least_change_taken_as_resolved": "11.1 kJ/mol of atoms"}}}, "warnings": "The compound is in the lowest of the ordered structures that were tried, which isn't always the one that is known, and it may form only when hot or under pressure. Most measured compounds of Cu, Ni, Fe and Co give out more heat than is calculated, so a positive heat needn't mean that one doesn't form. The rivals are the elements and a list of binary compounds, calculated in the same way, with no solid solutions or ternary compounds. Phonons aren't tested.", "volume_change_on_forming_from_the_solid_elements_percent": -6.36, "heat_of_formation_kJ_per_mole_of_atoms": -31.14, "energy_above_its_rivals_kJ_per_mole_of_atoms": 7.71, "rivals_lowest_mixture_by_shares_of_the_atoms": {"Ag": 0.048, "Bi": 0.095, "PtBi2": 0.357, "PtIn2": 0.5}, "largest_move_of_an_atom_on_relaxing_angstrom": 0.19, "largest_strain_of_the_cells_shape_percent": 1.7, "passes_the_test_of_stability": false, "test_of_stability": "On relaxing, no atom moves by over 0.6 Å and the cell's shape strains by at most 12%. The crystal also lies at most 5 kJ for each mole of atoms above its rivals, or, if the compound without additives already lies above its own rivals, at most 5 kJ more than that.", "volume_cubic_angstrom_per_atom": 24.568, "density_g_per_cm3": 11.41, "structure_before_relaxing": {"cell_angstrom": [[8.1646, 0.0, 0.0], [-1.3608, 8.0504, 0.0], [-1.3608, -1.6101, 7.8878]], "symbols": ["Ag", "Bi", "Bi", "Pt", "In", "Bi", "Pt", "Bi", "In", "Pt", "Bi", "Bi", "Pt", "In", "Bi", "Pt", "In", "In", "Pt", "In", "In"], "fractional_positions": [[0.0, 0.0, 0.0], [0.67857, 0.96429, 0.10714], [0.03571, 0.89286, 0.32143], [0.85714, 0.42857, 0.71429], [0.53571, 0.39286, 0.82143], [0.89286, 0.32143, 0.03571], [0.57143, 0.28571, 0.14286], [0.25, 0.25, 0.25], [0.60714, 0.17857, 0.46429], [0.28571, 0.14286, 0.57143], [0.96429, 0.10714, 0.67857], [0.32143, 0.03571, 0.89286], [0.71429, 0.85714, 0.42857], [0.39286, 0.82143, 0.53571], [0.75, 0.75, 0.75], [0.42857, 0.71429, 0.85714], [0.10714, 0.67857, 0.96429], [0.46429, 0.60714, 0.17857], [0.14286, 0.57143, 0.28571], [0.82143, 0.53571, 0.39286], [0.17857, 0.46429, 0.60714]]}, "structure_after_relaxing": {"cell_angstrom": [[8.1081, -0.0887, 0.0004], [-1.4391, 8.1436, -0.0167], [-1.3333, -1.6273, 7.832]], "symbols": ["Ag", "Bi", "Bi", "Pt", "In", "Bi", "Pt", "Bi", "In", "Pt", "Bi", "Bi", "Pt", "In", "Bi", "Pt", "In", "In", "Pt", "In", "In"], "fractional_positions": [[0.00131, -0.00425, -0.00143], [0.66543, 0.96473, 0.11924], [0.03966, 0.87639, 0.32416], [0.85372, 0.4346, 0.70268], [0.52501, 0.39601, 0.81769], [0.88277, 0.33652, 0.03175], [0.56962, 0.29976, 0.14642], [0.25894, 0.26574, 0.26475], [0.60688, 0.18066, 0.46806], [0.29973, 0.14461, 0.57179], [0.96404, 0.12444, 0.66851], [0.32836, 0.02779, 0.88256], [0.70556, 0.84974, 0.42965], [0.39627, 0.81881, 0.53148], [0.74385, 0.73676, 0.74172], [0.42328, 0.69922, 0.85667], [0.11903, 0.66085, 0.96628], [0.46994, 0.60576, 0.18074], [0.1509, 0.57421, 0.29589], [0.8164, 0.53252, 0.39323], [0.17933, 0.47515, 0.60816]]}, "additives_sites": "One ordered arrangement, the lowest that the learned potential PET-MAD found on relaxing candidates. It also gave the starting volume.", "run_times": ["search of arrangements with the learned potential PET-MAD (21 atoms): 91 s on 16 vCPUs (AMD EPYC).", "r²SCAN relaxation of the cell, 2 runs (21 atoms): 658 to 678 s each on 16 vCPUs (AMD EPYC, Intel Xeon).", "r²SCAN bands in the DFT code (21 atoms): 326 s on 16 vCPUs (Intel Xeon)."]}